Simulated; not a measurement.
{"formula": "HoWO4Cl", "space_group": "C2/m", "property": "band gap under pressure", "method": {"name": "r²SCAN, from cells of slightly less and more volume with the shape and atoms relaxed, at 0 K", "program": "our DFT code", "known_error": "In our tests of r²SCAN on nine mostly stiff crystals without moments, the gap's dE/d ln V was on average 1.0 eV from the measured one and its dE/dP 7 meV per GPa, though a soft crystal's error per GPa can be many times that; none of those tests used our PAW files with 4f in the core."}, "notes": ["With 4f held in the core, the band edges are those of the other electrons, and the real crystal may have a 4f level between them.", "The slopes leave out spin–orbit coupling, which can change them.", "The remaining notes are on the crystal's structure and ground state.", "Ho is calculated as trivalent, with its 4f electrons held in the core, so their moment and levels are left out. Its PAW file is pslibrary's, regenerated with an added f projector that was set by agreement with VASP.", "The gap in r²SCAN is usually too narrow, but the 4f levels that are left out, above all Pr's and Tb's, can really lie inside a wide gap, and make the real one narrower still.", "The ground state's values with spin–orbit coupling are our DFT code's without it, plus the changes that VASP finds in r²SCAN, since our DFT code can't add it with our PAW files that hold 4f electrons in the core."], "caution": "Some of these results are doubtful; see the notes after them.", "values": {"gap_slope_with_pressure_meV_per_GPa": null, "gap_slope_with_log_volume_eV": null, "least_direct_gap_slope_with_log_volume_eV": -0.95, "hydrostatic_bulk_modulus_GPa": 79.7}, "structure": {"cell": {"a": 10.225, "b": 7.21, "c": 6.825, "beta": 107.63}, "sites": [["Ho", "4i", 0.2231, 0, 0.1132], ["W", "4i", 0.3631, 0, 0.7329], ["O", "4i", 0.297, 0, 0.4638], ["O", "4i", 0.4556, 0, 0.1937], ["O", "8j", 0.201, 0.3087, 0.1556], ["Cl", "4i", 0.0095, 0, 0.7648]], "relaxed_in": "r²SCAN", "starting_structure": "a calculated one from the Materials Project"}, "ground_state": {"method": "r²SCAN", "program": "our DFT code", "energy_above_hull_meV_per_atom": 0, "band_gap_eV": 3.59, "band_gap_with_spin_orbit_eV": 3.55, "magnetic_order_without_4f_moments": "none"}, "notes_on_the_results": {"notes": ["With 2% less and more volume (steps of 0.02 in ln V), and the shape and atoms relaxed, the pressure changes by +1.66 and −1.53 GPa, which is a bulk modulus of 79.7 GPa. Each 1% of volume changes a by 0.20%, b by 0.35% and c by 0.42%, and the angles too.", "The r²SCAN gap changes by +8 meV when squeezed and by 0 meV when stretched. Those make no single slope. The squeezed side alone gives a dE/d ln V of −0.41 eV and the stretched side 0.01, and neither counts as a result.", "The least direct gap changes by +22 meV when squeezed and by −16 meV when stretched, so its dE/d ln V is −0.95 eV and its dE/dP is 12.0 meV per GPa.", "Its elastic constants didn't settle whether the structure is mechanically stable, and these results are for it with its symmetry kept.", "A slope of under 1 eV in the volume is within the method's error, so even its sign is unsure."]}, "run_times": {"this_property": ["Our DFT code, r²SCAN relaxation in a fixed cell, 9 runs (14 atoms, 180 k-points): from 16 s (3 steps) to 30 s (6 steps) on 16 vCPUs (AMD EPYC), summing to 3.3 min.", "Our DFT code, r²SCAN single point with band energies, 3 runs (14 atoms, 48 k-points): from 7 s (bands at 55 k-points) to 8 s (bands at 56 k-points) on 16 vCPUs (AMD EPYC), summing to 23 s.", "Together these used 59 vCPU-minutes."]}}